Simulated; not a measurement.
{"formula": "Li3V2(PO4)3", "space_group": "P2_1/c", "property": "electric field gradients and quadrupole couplings", "method": {"name": "r²SCAN+U (U = 1 eV on V)", "program": "dft", "known_error": "In our tests on 74 crystals, none a known magnet or with a U, 83 quadrupole couplings lay typically 10% from the measured ones, but small ones can be far off, and in four salts with nearly degenerate d orbitals Fe's Mössbauer splittings were mostly 1.6 to 3 times too large."}, "notes": ["The gradients are for atoms at rest. Vzz is the tensor's principal value of largest size. A coupling is the size of eQVzz/h, for the isotope's tabulated quadrupole moment Q (Stone, IAEA, INDC(NDS)-0833, 2021). A site's number counts its element's sites in the structure's order.", "The gradients are those of the magnetic state, whose order, uneven filling of the orbitals or slight distortion can give a site a gradient or an asymmetry that the structure's symmetry forbids. Where it makes a site's atoms differ, the largest is given. An NQR line leaves out the hyperfine field of that order, which would split it.", "The remaining notes are on the crystal's structure and ground state.", "In our tests on oxides, the gap in r²SCAN with a U missed measured ones by 0.5 eV on average, and was about as often too wide as too narrow.", "r²SCAN+U can choose the wrong magnetic order, or give one to a crystal that really has none."], "caution": "Some of these results are doubtful; see the notes after them.", "structure": {"cell": {"a": 8.593, "b": 8.626, "c": 14.721, "beta": 124.97}, "sites": [["Li", "4e", 0.0315, 0.2241, 0.3236], ["Li", "4e", 0.31, 0.1956, 0.2388], ["Li", "4e", 0.3812, 0.5835, 0.3034], ["V", "4e", 0.1362, 0.5409, 0.3885], ["V", "4e", 0.3654, 0.5312, 0.1114], ["P", "4e", 0.0445, 0.101, 0.6488], ["P", "4e", 0.25, 0.6153, 0.6468], ["P", "4e", 0.4572, 0.2497, 0.9931], ["O", "4e", 0.032, 0.2376, 0.1893], ["O", "4e", 0.092, 0.5225, 0.2381], ["O", "4e", 0.095, 0.5902, 0.6674], ["O", "4e", 0.1323, 0.5521, 0.9589], ["O", "4e", 0.1701, 0.5929, 0.5255], ["O", "4e", 0.2257, 0.1099, 0.6496], ["O", "4e", 0.2631, 0.1709, 0.9349], ["O", "4e", 0.3222, 0.7164, 0.1825], ["O", "4e", 0.3825, 0.6331, 0.4331], ["O", "4e", 0.4108, 0.0047, 0.2167], ["O", "4e", 0.4724, 0.1276, 0.5726], ["O", "4e", 0.4736, 0.1851, 0.4015]], "relaxed_in": "r²SCAN+U (U = 1 eV on V)", "starting_structure": "a measured one from the Crystallography Open Database"}, "values": {"sites": {"Li1": {"Vzz_1e21_V_per_m2": -0.149, "asymmetry": 0.56, "isotope": "7Li", "quadrupole_coupling_size_MHz": 0.145, "highest_NQR_line_MHz": 0.076}, "Li2": {"Vzz_1e21_V_per_m2": 0.108, "asymmetry": 0.28, "isotope": "7Li", "quadrupole_coupling_size_MHz": 0.105, "highest_NQR_line_MHz": 0.053}, "Li3": {"Vzz_1e21_V_per_m2": 0.15, "asymmetry": 0.94, "isotope": "7Li", "quadrupole_coupling_size_MHz": 0.145, "highest_NQR_line_MHz": 0.082}, "V1": {"Vzz_1e21_V_per_m2": -8.1, "asymmetry": 0.35, "Vzz_axis": "at 65° to its shortest bond (to O)", "isotope": "51V", "quadrupole_coupling_size_MHz": 10.2, "highest_NQR_line_MHz": 2.15}, "V2": {"Vzz_1e21_V_per_m2": -7.99, "asymmetry": 0.05, "Vzz_axis": "at 88° to its shortest bond (to O)", "isotope": "51V", "quadrupole_coupling_size_MHz": 10.0, "highest_NQR_line_MHz": 2.15}, "P1": {"Vzz_1e21_V_per_m2": -1.9, "asymmetry": 0.56}, "P2": {"Vzz_1e21_V_per_m2": -0.39, "asymmetry": 0.71}, "P3": {"Vzz_1e21_V_per_m2": 0.61, "asymmetry": 0.32}, "O1": {"Vzz_1e21_V_per_m2": 8.8, "asymmetry": 0.18, "isotope": "17O", "quadrupole_coupling_size_MHz": 5.45, "highest_NQR_line_MHz": 1.62}, "O2": {"Vzz_1e21_V_per_m2": 9.05, "asymmetry": 0.23, "isotope": "17O", "quadrupole_coupling_size_MHz": 5.6, "highest_NQR_line_MHz": 1.66}, "O3": {"Vzz_1e21_V_per_m2": 9.39, "asymmetry": 0.25, "isotope": "17O", "quadrupole_coupling_size_MHz": 5.81, "highest_NQR_line_MHz": 1.72}, "O4": {"Vzz_1e21_V_per_m2": 9.92, "asymmetry": 0.02, "isotope": "17O", "quadrupole_coupling_size_MHz": 6.14, "highest_NQR_line_MHz": 1.84}, "O5": {"Vzz_1e21_V_per_m2": 10.1, "asymmetry": 0.25, "isotope": "17O", "quadrupole_coupling_size_MHz": 6.27, "highest_NQR_line_MHz": 1.86}, "O6": {"Vzz_1e21_V_per_m2": 8.83, "asymmetry": 0.39, "isotope": "17O", "quadrupole_coupling_size_MHz": 5.47, "highest_NQR_line_MHz": 1.6}, "O7": {"Vzz_1e21_V_per_m2": 9.52, "asymmetry": 0.31, "isotope": "17O", "quadrupole_coupling_size_MHz": 5.9, "highest_NQR_line_MHz": 1.74}, "O8": {"Vzz_1e21_V_per_m2": 9.59, "asymmetry": 0.12, "isotope": "17O", "quadrupole_coupling_size_MHz": 5.94, "highest_NQR_line_MHz": 1.78}, "O9": {"Vzz_1e21_V_per_m2": 9.63, "asymmetry": 0.34, "isotope": "17O", "quadrupole_coupling_size_MHz": 5.96, "highest_NQR_line_MHz": 1.75}, "O10": {"Vzz_1e21_V_per_m2": 9.2, "asymmetry": 0.1, "isotope": "17O", "quadrupole_coupling_size_MHz": 5.7, "highest_NQR_line_MHz": 1.71}, "O11": {"Vzz_1e21_V_per_m2": 9.76, "asymmetry": 0.16, "isotope": "17O", "quadrupole_coupling_size_MHz": 6.04, "highest_NQR_line_MHz": 1.8}, "O12": {"Vzz_1e21_V_per_m2": 9.46, "asymmetry": 0.28, "isotope": "17O", "quadrupole_coupling_size_MHz": 5.85, "highest_NQR_line_MHz": 1.73}}}, "ground_state": {"method": "r²SCAN+U", "program": "dft", "energy_above_hull_meV_per_atom": 5, "magnetic_order": "ferromagnetic", "kind_of_order_is_decided_in_this_method": false}, "notes_on_the_results": {"notes": ["By Löwdin's projections, V1's d orbitals hold 3.16 electrons, and dxy + dx²−y² − (dxz + dyz)/2 − dz² is −0.65, with z along the axis of Vzz; V2's d orbitals hold 3.17 electrons, and dxy + dx²−y² − (dxz + dyz)/2 − dz² is −0.66, with z along the axis of Vzz. These counts move charge from anions to cations, so they compare only between sites with like neighbours, and to about 0.03 electron. A positive imbalance makes Vzz more positive, but uneven p orbitals, which aren't counted, often outweigh it.", "Where the asymmetry is near 1, Vzz's sign and axis say little.", "The remaining notes are on the crystal's structure and ground state.", "The magnetic order is undecided, since the lowest states are too close to rank with confidence.", "The electrons with a U may settle in several states, and this is the lowest that a search found in this cell."]}, "run_times": {"this_property": ["r²SCAN+U single point with electric field gradients (80 atoms, 64 k-points, spin-polarised): 4.0 min on 16 vCPUs (AMD EPYC).", "r²SCAN+U single point (80 atoms, 64 k-points, spin-polarised): 3.7 min on 16 vCPUs (AMD EPYC).", "Together these used 2.1 vCPU-hours."]}}